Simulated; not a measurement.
{"formula": "AuSc4SeS2", "space_group": "P2/m", "property": "relaxed structure and formation energy", "method": {"name": "r²SCAN", "program": "our DFT code", "known_error": "On compounds other than oxides and halides in our tests, it missed measured formation enthalpies by 0.06 eV per atom and volumes by 1.6% on average. Its competing phases and elements may have used any of our builds. Put on one zero, their energies agreed within 0.13 meV per atom in nine of ten, but about one magnetic run in fifty ended in another state."}, "notes": ["A learned potential took the relaxation's first steps, and DFT finished it. No distortion of lower symmetry was looked for, except any that an order of spins or orbitals brings, so the crystal may be unstable against one.", "The values with spin–orbit coupling rest on a further run, with no atom moved. All the others leave it out. In our tests on six compounds, our DFT code and VASP differed by 0.01 eV per atom on average in the coupling's effect on the formation energy.", "The hull is built from a list of measured and predicted phases of these elements, in the same method. Most of those were relaxed by a learned potential and then loosely by DFT, which in a few left the potential's cell as it was.", "In our tests the cohesive energies of 22 transition metals missed by 0.4 eV per atom on average, and a compound carries its elements' errors in proportion.", "The states at the Fermi level are averaged over about 0.1 eV.", "A label such as Sc1 counts that element's sites, in the structure's order.", "The formation energy is relative to fcc Au, hcp Sc (ferromagnetic in r²SCAN, unlike the real metal; the moments lower that metal by about 40 meV per Sc atom), trigonal Se and orthorhombic S₈.", "Our list of phases has no other structure of this formula, so none was compared."], "values": {"formation_energy_eV_per_atom": -1.672, "energy_above_hull_meV_per_atom": 83, "cohesive_energy_eV_per_atom": 5.17, "band_gap_eV": 0.0, "states_at_fermi_level_per_eV_per_atom": 0.59, "unenhanced_sommerfeld_coefficient_mJ_per_K2_per_mol_of_atoms": 1.4, "density_g_per_cm3": 5.59, "volume_Å3_per_atom": 19.29, "magnetic_order": "none", "formation_energy_with_spin_orbit_eV_per_atom": -1.686, "band_gap_with_spin_orbit_eV": 0.0, "states_at_fermi_level_with_spin_orbit_per_eV_per_atom": 0.56, "dimensions_of_bonding": 3, "is_polar": false, "nearest_neighbours_Å": {"Sc–S": 2.61, "Au–Sc": 2.74, "Sc–Se": 2.75}, "neighbours": {"Au": "6 Sc at 2.74 Å [octahedron, angles 85 to 95°]", "Sc1": "3 S (2 at 2.61 and 1 at 2.63 Å), 1 Au at 2.74 Å, 2 Se at 2.76 Å and 9 Sc at 3.66 to 3.78 Å", "Sc2": "3 S (1 at 2.62 and 2 at 2.63 Å), 2 Au at 2.74 Å, 1 Se at 2.75 Å and 9 Sc at 3.66 to 3.78 Å", "Se": "6 Sc (2 at 2.75 and 4 at 2.76 Å)", "S1": "6 Sc (4 at 2.61 and 2 at 2.62 Å)", "S2": "6 Sc at 2.63 Å"}, "shortest_distances_of_other_pairs_Å": {"Au–Au": 3.71}, "lowest_mixture_of_other_formulas": [{"formula": "Sc2SeS", "space_group": "P6_3/mmc", "share_of_atoms": 0.5, "formation_energy_eV_per_atom": -2.017, "structure_is_by_analogy": true}, {"formula": "ScS", "space_group": "P6_3/mmc", "share_of_atoms": 0.25, "formation_energy_eV_per_atom": -2.123, "structure_is_by_analogy": true}, {"formula": "ScAu", "space_group": "Cmcm", "share_of_atoms": 0.25, "formation_energy_eV_per_atom": -0.86, "structure_is_by_analogy": true}], "energy_above_that_mixture_meV_per_atom": 83}, "structure": {"cell": {"a": 6.544, "b": 3.705, "c": 6.704, "beta": 108.24}, "sites": [["Au", "1a", 0, 0, 0], ["Sc", "2m", 0.242, 0, 0.7331], ["Sc", "2n", 0.2546, 0.5, 0.2661], ["Se", "1e", 0.5, 0.5, 0], ["S", "1f", 0, 0.5, 0.5], ["S", "1g", 0.5, 0, 0.5]], "relaxed_in": "r²SCAN", "before_relaxation": {"source": "a calculated one from the Alexandria database", "space_group": "P2/m", "cell": {"a": 6.542, "b": 3.705, "c": 6.742, "beta": 108}, "sites": [["Au", "1a", 0, 0, 0], ["Sc", "2m", 0.2426, 0, 0.7284], ["Sc", "2n", 0.2593, 0.5, 0.2715], ["Se", "1e", 0.5, 0.5, 0], ["S", "1f", 0, 0.5, 0.5], ["S", "1g", 0.5, 0, 0.5]]}}, "notes_on_the_results": {"notes": ["Through its 2 Se and 3 S, Sc1 shares edges with 8 Sc, and corners with 9 Sc (Sc–S/Se–Sc 91 to 180°). Through its 1 Se and 3 S, Sc2 shares edges with 5 Sc, and corners with 10 Sc (Sc–S/Se–Sc 90 to 180°). That count leaves out Au.", "The ScAu in the mixture lies 5 meV per atom below a measured form, which is in space group Pm-3m (COD 1510291).", "No lower state came from starting with parallel or opposed spins."]}, "run_times": {"relaxation_and_ground_state": ["The learned potential PET-MAD, first guess at the structure, which DFT may not use (8 atoms): 10 s on 4 vCPUs (AMD EPYC).", "Our DFT code, r²SCAN single point, 4 runs (8 atoms): from 10 s (240 k-points, light settings) to 15 s (54 k-points, spin-polarised) on 4 vCPUs (AMD EPYC), summing to 45 s.", "Our DFT code, r²SCAN single point, 9 runs: from 7 s (8 atoms, 560 k-points) to 20 s (16 atoms, 120 k-points, spin-polarised, light settings) on 16 vCPUs (AMD EPYC), summing to 1.7 min.", "Our DFT code, r²SCAN relaxation, 2 runs (8 atoms, 4 steps): 10 s (240 k-points) and 15 s (560 k-points) on 16 vCPUs (AMD EPYC).", "Our DFT code, r²SCAN single point with band energies (8 atoms, 300 k-points, bands at 394 k-points): 7 s on 16 vCPUs (AMD EPYC).", "Our DFT code, r²SCAN single point with density of states (8 atoms, 128 k-points, 1,024-point k-mesh for the density of states): 8 s on 16 vCPUs (AMD EPYC).", "Our DFT code, r²SCAN+SOC single point with density of states (8 atoms, 128 k-points, 1,024-point k-mesh for the density of states): 32 s on 16 vCPUs (AMD EPYC).", "Together these used 50 vCPU-minutes."]}}